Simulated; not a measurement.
{"step": "Al(EtCp)* → Al* + (EtCp)*", "abbreviations": {"EtCp": "ethylcyclopentadienyl, C7H9"}, "face": "Ni₂Al₃(10-11)", "about": "Part of a network of reactions for the thermal atomic layer deposition of Ni2Al3 on itself. The slab was cut from the crystal at rev-vdW-DF2's lattice (a = 4.023, c = 4.895 Å), and is 8.5 Å thick, with its lowest 56% of atoms held and Al outermost. In rev-vdW-DF2 it had the lowest surface energy of 27 endings of 9 low-index faces that aren't polar, each in its smallest cell, at chemical potentials midway between those of the film's equilibria with its two neighbouring solids. In rev-vdW-DF2's tests of this slab with Cl, CO and an adatom, a finer k-mesh than the energies' moved an energy of adsorption by up to 0.01 eV (0.9%), a wider cell (where the site was the same) by 0.01 eV (0.9%), and more held layers by 0.04 eV (2.9%), where the percentages are of those energies' mean size.", "method": "Plane-wave PAW DFT in our DFT code. rev-vdW-DF2 made the structures and vibrations, from starts that learned potentials proposed, and r²SCAN+rVV10, optB88-vdW and RPBE are single points on those structures. optB88-vdW is close kin to rev-vdW-DF2, so their agreement shows little, and RPBE has no dispersion, so it binds large fragments too weakly. A star marks what is adsorbed. Each fragment is alone in its cell on a clean face, where a film that grows is crowded and rough. Energies are electronic, with no zero-point energy unless they say so. The slab is Al60Ni30, with its lowest 50 atoms held, in a cell of 1.21 nm² by 27.5 Å, with a dipole correction. Its k-mesh is 2×2 shifted for structures and 3×3 for energies, which are extrapolated from a Gaussian smearing of 0.2 eV. Each energy had a search for lower electronic states. rev-vdW-DF2's also tested for a magnet, and the other methods have spin only where it found one. Wavenumbers are with the slab held still, so by the reduced mass the stretch of a bond to one of its atoms is too low, by up to about half where that atom is much the lighter. Reactants and products are each at their lowest found, and apart, from runs that aren't among those timed here. Free molecules and solids were relaxed in rev-vdW-DF2 too, in cells and meshes of their own, and each method has one cutoff for them and the slab. Atoms count as bonded within 1.22 times the sum of their covalent radii plus 0.1 Å, and hollows of different stacking aren't told apart.", "search": "The learned potential PET-MAD began 32 scans, and refined the lowest, which it also tried at 24 other places. Another learned potential climbed from 32 copies of the lowest tops. DFT tried 3 of the lowest paths, and a lower one may exist. Moves between sites and conformers are taken to be faster than the step. One calculator jumped between all these structures, which is the likely cause of any warning on its trajectory's energy.", "known_errors": ["Against 15 barriers of small molecules on Ru, Rh, Ir and NiAl, derived from measurements (three are those of functionals that match molecular beams, one of them RPBE), the mean absolute error was 0.41 eV (46% of the mean size) in rev-vdW-DF2, 0.50 (55%) in r²SCAN+rVV10, 0.35 (39%) in optB88-vdW and 0.16 (18%) in RPBE. On average rev-vdW-DF2 put the 7 from the gas 0.56 eV (77%) too low, the 5 splittings on the surface 0.29 eV (31%) too low and the 3 recombinations 0.28 eV (22%) too high. In rev-vdW-DF2, 29 differences between them of over 0.2 eV (0.87 on average) were 58% off, and 86% had the right sign. So rev-vdW-DF2 missed our pass mark (0.2 eV and 25%, with differences under 50% off and 85% right in sign). RPBE met it. Trends between faces are barely tested. No measured case had a halogen, a precursor or a large ligand, or was on Mo or a silicide.", "In all 26 whole reactions that were checked against tabulated enthalpies (of metal halides, carbonyls and RuO₄), all four methods put the way from the gaseous precursor to the film too far uphill, by a mean 1.6 to 1.9 eV a molecule (47% to 57% of the mean size). Their spread doesn't show this error, and how it's shared among the steps is unknown.", "A random 162 steps were searched again on PET-MAD alone, about three times as hard and from another seed. In rev-vdW-DF2 its top was over 0.1 eV lower (about 14% of a typical barrier) in 24, and that much higher in 11. Only 10 of the lower ones were converged saddles that lead to the products, and those were at most 0.5 eV lower.", "As a test of the program alone, VASP made r²SCAN+rVV10 single points on the same structures for 1099 steps of smaller fragments without spin. Its barriers differed from our DFT code's by a mean 0.004 eV (0.6% of their mean size), and by at most 0.03."], "outcome": "The top is a saddle that was converged on DFT's forces, with a negative curvature along its mode. DFT relaxations from its two sides gave the structures before and after it. Those could stop at 0.05 eV/Å, so either may be a shelf and no true minimum. It's the highest point of a path of several stages, not all of which DFT followed.", "top_above_the_reactants_eV": {"r²SCAN+rVV10": 0.83, "optB88-vdW": 0.54, "RPBE": 1.2}, "top_above_the_free_molecule_eV": {"r²SCAN+rVV10": -1.3, "optB88-vdW": -1.36, "RPBE": -0.06, "signs": "agree"}, "reaction_energy_eV": {"rev-vdW-DF2": -0.77, "r²SCAN+rVV10": -0.74, "optB88-vdW": -0.81, "RPBE": -0.24, "range": "0.57 eV, 89% of their mean size (0.07 eV without RPBE)", "signs": "agree"}, "rates": {"about": "By transition-state theory, at kT/h over the highest in free energy of the top and the two sides, with no tunnelling, diffusion or count of equivalent paths. Where two fragments meet, a constant is per site, and is to be multiplied by both coverages. The adsorbate's atoms vibrate harmonically on a rigid slab, with imaginary modes and those under 50 cm⁻¹ raised to that, which understates the entropy of what is loosely bound.", "°C": [200, 300, 400], "forward": {"rev-vdW-DF2_zero_point_change_to_the_top_eV": -0.08, "rev-vdW-DF2_prefactor_over_the_top_at_300_°C_per_s": "2.4e+11", "log10_rate_constant_per_s": {"rev-vdW-DF2": [5.8, 6.8, 7.4], "r²SCAN+rVV10": [3.5, 4.9, 5.8], "optB88-vdW": [6.5, 7.3, 7.9], "RPBE": [-0.5, 1.6, 3.0], "range": [7.0, 5.7, 4.9], "range_without_RPBE": [3.0, 2.4, 2.1]}}, "backward": {"rev-vdW-DF2_zero_point_change_to_the_top_eV": -0.02, "rev-vdW-DF2_prefactor_over_the_top_at_300_°C_per_s": "1.2e+13", "log10_rate_constant_per_s": {"rev-vdW-DF2": [-1.4, 1.1, 2.9], "r²SCAN+rVV10": [-3.4, -0.5, 1.5], "optB88-vdW": [-1.1, 1.4, 3.2], "RPBE": [-2.1, 0.6, 2.5], "range": [2.3, 1.9, 1.7], "range_without_RPBE": [2.3, 1.9, 1.7]}}, "from_the_gas": {"about": "Of an ideal gas that is trapped at every collision, and then either leaves or takes this step, on 15 sites a nm².", "collisions_per_site_and_s_at_10_Pa": [7400.0, 6700.0, 6200.0], "log10_chance_per_collision": {"rev-vdW-DF2": [0.0, 0.0, 0.0], "r²SCAN+rVV10": [0.0, 0.0, 0.0], "optB88-vdW": [0.0, 0.0, 0.0], "RPBE": [-5.2, -5.3, -5.3], "range": [5.2, 5.3, 5.3], "range_without_RPBE": [0.0, 0.0, 0.0]}}}, "in_rev-vdW-DF2": {"apart": {"Al(EtCp)*": "Al to 4 Al", "Al*": "Al to 4 Al", "(EtCp)*": "C to 1 Al (×3)"}, "along_the_path": {"before": {"eV_against_the_top_on_the_structures_mesh": -0.36, "parting_Al1–C16_Å": 2.04, "bonded": "Al to 4 Al; C to 1 Al (×3)"}, "top": {"eV_against_the_top_on_the_structures_mesh": 0.0, "parting_Al1–C16_Å": 2.87, "bonded": "Al to 2 Al; C to 1 Al (×3)"}, "after": {"eV_against_the_top_on_the_structures_mesh": -0.97, "parting_Al1–C16_Å": 4.59, "bonded": "Al to 4 Al; C to 1 Al (×4)"}}, "at_the_top": {"bonds_to_the_slab_Å": {"Al1–Al(s)": [2.57, 2.57], "C10–Al(s)": [2.09], "C12–Al(s)": [2.01], "C14–Al(s)": [2.15]}, "own_bonds_Å": {"C2–C6": 1.53, "C6–C9": 1.5, "C9–C10": 1.47, "C10–C12": 1.56, "C12–C14": 1.55, "C9–C16": 1.38, "C14–C16": 1.48}, "bader_charge_e": -1.79, "bader_charges_e": {"Al1": 0.07, "C2": 0.03, "C6": 0.05, "C9": -0.06, "C10": -0.54, "C12": -0.59, "C14": -0.51, "C16": -0.15}, "work_function_eV": {"clean": 3.87, "with_it": 3.89}, "largest_move_of_a_slab_atom_Å": 0.41, "wavenumbers_cm-1": "65i 56 68 88 134 145 176 189 230 237 257 359 384 443 550 577 610 689 748 759 810 848 872 891 953 958 974 982 1035 1047 1117 1172 1182 1222 1232 1292 1310 1359 1412 1446 1451 1500 2854 2890 2932 2946 2952 2953 2957 3012 3015", "structure_Å": "Al1 0.00 0.00 2.09; C2 -3.86 -3.73 4.39; H3 -3.47 -4.67 4.79; H4 -4.86 -3.94 3.97; H5 -3.99 -3.03 5.23; C6 -2.92 -3.15 3.33; H7 -2.84 -3.88 2.51; H8 -1.90 -3.03 3.75; C9 -3.39 -1.84 2.77; C10 -4.70 -1.64 2.14; H11 -5.54 -2.13 2.67; C12 -4.87 -0.09 2.00; H13 -5.56 0.30 2.78; C14 -3.44 0.47 2.19; H15 -3.39 1.42 2.75; C16 -2.70 -0.65 2.81; H17 -1.79 -0.53 3.41; Al(s) 0.81 -1.23 -0.02; Al(s) 0.01 1.62 0.09; Al(s) -4.74 -2.47 0.23; Al(s) -5.41 0.35 0.11; Al(s) -2.62 0.89 0.25"}}, "notes": ["No barrier was sought between the gas and its adsorbed state."], "run_times": ["a search for a fragment's poses with the learned potential PET-MAD (107 atoms): 780 s on 16 vCPUs (AMD EPYC).", "a search for a step's saddles with the learned potential PET-MAD (107 atoms): 2,215 s on 16 vCPUs (Intel Xeon).", "rev-vdW-DF2 search for a saddle and its ends in our DFT code, with the learned potential PET-MAD choosing the steps (107 atoms): 1,843 s on 16 vCPUs (AMD EPYC).", "rev-vdW-DF2 relaxation of a slab in our DFT code (90 atoms): 31 s on 16 vCPUs (AMD EPYC).", "rev-vdW-DF2 single point on a slab in our DFT code, with a search for lower electronic states, 3 runs (90 to 107 atoms): 22 to 624 s each on 16 vCPUs (AMD EPYC, Intel Xeon).", "r²SCAN+rVV10 single point on a slab in our DFT code, with a search for lower electronic states, 2 runs (90 to 107 atoms): 138 to 209 s each on 16 vCPUs (AMD EPYC, Intel Xeon).", "optB88-vdW single point on a slab in our DFT code, with a search for lower electronic states, 2 runs (90 to 107 atoms): 69 to 123 s each on 16 vCPUs (Intel Xeon).", "RPBE single point on a slab in our DFT code, with a search for lower electronic states, 2 runs (90 to 107 atoms): 43 to 205 s each on 16 vCPUs (AMD EPYC, Intel Xeon).", "searches for saddles and their ends with a learned potential, and not DFT (107 atoms): 18 s on one shared H100.", "rev-vdW-DF2 force constants of an adsorbate by finite differences in our DFT code, 3 runs (107 atoms): 526 to 914 s each on 16 vCPUs (AMD EPYC, Intel Xeon)."]}